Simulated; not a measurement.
{"formula": "SrLaAgS3", "space_group": "P2_1/m", "property": "orbital make-up of the electronic states", "method": {"name": "r²SCAN+rVV10, with Löwdin's projections of the states", "program": "our DFT code", "known_error": "In our tests on 61 crystals, our DFT code and VASP agreed within 0.05 eV on a centre and 1 point on a share nine times in ten, but another choice of orbitals often changes a share by 10 to 60% of itself, and typically moves a centre by 0.1 eV, or by 0.3 for an early metal's d and 0.7 for a metal's p."}, "notes": ["Our DFT code projects the states on free atoms' orbitals, made orthogonal by Löwdin's method, and our own script averages over energy, so counts and shares are approximate.", "A shell's centre is the mean energy of the middle 80% of its filled states, over all its element's atoms, and its marks are the means around their 10% and 90% points. Its count includes its share of the bonds, so a formally empty shell has one too.", "Energies are from the valence-band top, and states are counted down to −12 eV, or −17 for La 5d and S 3p. A shell may have gaps between its marks, so its centre is a mean and needn't be a level. Weight in a distant band can pull a mark far out, and the centre too.", "The shares of the highest filled and the lowest empty state are means over any states that are degenerate with them. Those within 0.3 eV can differ, since a flatter band nearby can outweigh that state.", "The rest of the states lies in shells that aren't named, such as most elements' outer s, or in no orbital, as between the atoms. Most metals' empty p shells aren't projected on, so their neighbours' counts and shares take in part of that weight.", "The empty d shell of Sr is projected on for the shares, and not for the counts.", "The d shells of Sr and La are wide enough to take in part of the neighbours' states, so their weight in the filled states can be too high.", "The f shell of La is empty in the free atom, so its count is mixed in from other states, and its weight in the filled states depends much on the projection.", "r²SCAN puts the empty f levels of La too low, so their share of the lowest empty states can be too high.", "The remaining notes are on the crystal's structure and ground state.", "r²SCAN+rVV10 puts Cu's and Ag's filled d levels too high, so such a compound's gap is typically 0.6 to 1.1 eV too narrow, and can close."], "caution": "The crystal's structure or ground state is in some doubt; see the notes after the results.", "values": {"filled_shells": {"Ag 4d": {"electrons_per_atom": 9.8, "centre_eV": -3.71, "lower_mark_eV": -4.7, "upper_mark_eV": -1.5}, "La 5d": {"electrons_per_atom": 1.8, "centre_eV": null, "lower_mark_eV": null, "upper_mark_eV": -1.4}, "La 4f": {"electrons_per_atom": 0.2, "centre_eV": -1.63, "lower_mark_eV": -3.8, "upper_mark_eV": -0.7}, "S 3p": {"electrons_per_atom": 5.0, "centre_eV": -2.3, "lower_mark_eV": -4.3, "upper_mark_eV": -0.8}}, "shares_within_0.3_eV_of_the_valence_band_top_percent": {"S 3p": 69, "Ag 4d": 24, "Sr 4d": 4, "La 4f": 1, "La 5d": 1, "the rest": 2}, "shares_within_0.3_eV_of_the_conduction_band_bottom_percent": {"La 5d": 48, "Sr 4d": 23, "S 3p": 10, "La 4f": 8, "Ag 4d": 1, "the rest": 11}, "shares_of_the_highest_filled_state_percent": {"S 3p": 72, "Ag 4d": 24, "Sr 4d": 2, "La 4f": 1, "the rest": 1}, "shares_of_the_lowest_empty_state_percent": {"La 5d": 48, "Sr 4d": 28, "S 3p": 8, "La 4f": 6, "the rest": 9}}, "structure": {"cell": {"a": 7.306, "b": 4.17, "c": 9.42, "beta": 96.38}, "sites": [["Ag", "2e", 0.0733, 0.25, 0.0972], ["Sr", "2e", 0.3201, 0.25, 0.8259], ["La", "2e", 0.7577, 0.25, 0.6014], ["S", "2e", -0.0375, 0.25, 0.341], ["S", "2e", 0.4981, 0.25, 0.346], ["S", "2e", 0.7297, 0.25, 0.941]], "relaxed_in": "r²SCAN+rVV10", "starting_structure": "a calculated one from the Open Quantum Materials Database"}, "ground_state": {"method": "r²SCAN+rVV10", "program": "our DFT code", "energy_above_hull_meV_per_atom": 36, "magnetic_order": "none"}, "notes_on_the_results": {"notes": ["Part of La 5d lies far down, among the s bands, which pull its lower mark down to −11.9 eV, and can pull its centre too, which comes out at −3.66 eV, so neither is given as a value.", "The remaining notes are on the crystal's structure and ground state.", "The crystal's relaxation moved far from the starting structure."]}, "run_times": {"this_property": ["Our DFT code, r²SCAN+rVV10 single point with density of states, 2 runs (12 atoms, 72 k-points, 624-point k-mesh for the density of states): 19 to 44 s each on 16 vCPUs.", "Of these, the runs added for the analysis of the shells (methods run: r²SCAN+rVV10) used 5.1 vCPU-minutes.", "Of these, the runs added for the analysis of the band edges (methods run: r²SCAN+rVV10) used 12 vCPU-minutes.", "A calculation may also rest on runs that weren't added for it."]}}